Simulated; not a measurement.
{"formula": "Bi2WO6", "space_group": "Pca2_1", "property": "dielectric response", "method": {"name": "r²SCAN perturbation theory, at 0 K", "program": "dft", "known_error": "In our tests of r²SCAN on salts of Pb or Bi, without spin–orbit coupling, the static permittivity was typically 17% from the measured one and up to 68% (12 crystals), and no electronic permittivity under 10 was compared with a measurement."}, "notes": ["r²SCAN can greatly overstate the polar distortion of a salt of Pb or Bi, and the frequencies and the static permittivity may then be well off.", "The indices and the reflectance, at normal incidence, hold well below the gap and above the vibrations, and the polarisability is by Clausius and Mossotti's relation. A single permittivity is a mean over directions, and the single index and the reflectance follow from the mean electronic permittivity. The principal indices are listed lowest first, and the birefringence is their spread.", "Tensors have x along a and y in the plane of a and b, and a Born tensor is that of the atom at its site's listed position, with a row for each direction of the field. An element's sites are numbered in the structure's order.", "The listed frequencies are harmonic, at Γ and transverse, with each degenerate set given once. Stability away from Γ wasn't calculated.", "The static permittivity is for a cell that keeps its shape, so it leaves out any part from a piezoelectric strain."], "caution": "Some of these results are doubtful; see the notes after them.", "values": {"static_permittivity": 41.2, "electronic_permittivity": 5.68, "ionic_permittivity": 35.5, "refractive_index": 2.38, "principal_refractive_indices": [2.355, 2.394, 2.401], "birefringence": 0.046, "reflectance_below_the_gap": 0.167, "electronic_polarisability_Å3_per_formula_unit": 18.2, "static_permittivity_tensor": [[41.1, 0, 0], [0, 48.8, 0], [0, 0, 33.8]], "electronic_permittivity_tensor": [[5.73, 0, 0], [0, 5.77, 0], [0, 0, 5.55]], "born_charges_e": [{"site": "Bi1", "mean": 4.66, "tensor": [[4.66, 0.47, 0.22], [0.78, 4.41, -0.52], [0.21, 0.01, 4.91]]}, {"site": "Bi2", "mean": 4.68, "tensor": [[4.77, 0.34, 0.31], [0.81, 4.47, -0.54], [0.29, -0.04, 4.79]]}, {"site": "W", "mean": 7.47, "tensor": [[7.88, -0.56, -0.43], [-0.38, 8.0, 0.01], [0.27, 0.07, 6.53]]}, {"site": "O1", "mean": -2.95, "tensor": [[-2.05, 1.08, -0.02], [1.01, -4.51, 1.38], [0.3, 0.72, -2.3]]}, {"site": "O2", "mean": -2.95, "tensor": [[-2.16, 1.26, 0.06], [1.19, -4.48, 1.19], [0.24, 0.58, -2.21]]}, {"site": "O3", "mean": -2.59, "tensor": [[-3.44, -0.28, 2.13], [-0.27, -1.31, 0.32], [1.98, 0.36, -3.03]]}, {"site": "O4", "mean": -2.6, "tensor": [[-3.7, 0.48, -2.01], [0.45, -1.35, 0.14], [-1.97, 0.25, -2.76]]}, {"site": "O5", "mean": -2.85, "tensor": [[-2.95, -0.58, 0.2], [-0.28, -2.62, 0.29], [-0.18, 0.23, -2.98]]}, {"site": "O6", "mean": -2.86, "tensor": [[-2.99, -0.56, 0.14], [-0.26, -2.62, 0.31], [-0.19, 0.23, -2.96]]}], "infrared_active_frequencies_cm-1": [36, 36, 45, 56, 62, 63, 64, 67, 70, 74, 81, 86, 89, 90, 94, 97, 131, 133, 134, 140, 148, 150, 155, 159, 160, 177, 182, 183, 194, 211, 212, 232, 234, 249, 255, 258, 261, 270, 287, 288, 288, 297, 302, 303, 305, 307, 315, 331, 345, 354, 355, 383, 390, 409, 412, 414, 418, 420, 421, 436, 438, 446, 502, 520, 532, 592, 603, 682, 686, 700, 728, 728, 765, 800, 801, 819, 826, 985], "permittivity_that_each_adds": [0.03, 0.03, 0.02, 5.96, 7.6, 2.74, 1.59, 0.07, 0.09, 0.01, 0.01, 0.22, 0.01, 2.73, 0.23, 0.04, 0.03, 0.02, 0.14, 0.61, 0.0, 0.16, 0.0, 0.01, 0.0, 0.04, 0.2, 0.03, 0.01, 0.04, 0.06, 3.17, 0.37, 0.12, 0.51, 0.07, 0.0, 2.63, 0.24, 0.17, 0.33, 0.04, 0.44, 0.72, 0.15, 0.31, 0.12, 0.01, 0.01, 1.47, 0.0, 0.0, 0.0, 0.0, 0.0, 0.04, 0.03, 0.03, 0.0, 0.0, 0.15, 0.02, 0.57, 0.0, 0.0, 0.0, 0.07, 0.22, 0.05, 0.4, 0.31, 0.0, 0.0, 0.0, 0.01, 0.01, 0.01, 0.0], "other_optical_frequencies_cm-1": [53, 58, 69, 80, 86, 104, 105, 143, 173, 193, 246, 289, 293, 304, 312, 323, 340, 415, 426, 454, 455, 538, 553, 609, 688, 700, 985], "highest_polar_longitudinal_frequency_cm-1": 985}, "measured": ["Measured: highest zone-centre phonon 816 cm⁻¹ (orthorhombic Aurivillius, powder, 300 K, Raman).", "Measured: static permittivity 60 (russellite, 298 K)."], "structure": {"cell": {"a": 5.48, "b": 16.569, "c": 5.5}, "sites": [["Bi", "4a", 0.0228, 0.0768, 0], ["Bi", "4a", 0.0242, 0.5768, 0.4917], ["W", "4a", -0.0042, 0.7503, 0.0297], ["O", "4a", 0.0701, 0.1422, 0.6092], ["O", "4a", 0.0755, 0.643, 0.0977], ["O", "4a", 0.2149, 0.7694, 0.7952], ["O", "4a", 0.2283, 0.2688, 0.8498], ["O", "4a", 0.2356, 1.0003, 0.2863], ["O", "4a", 0.2352, 0.5005, 0.7766]], "relaxed_in": "r²SCAN", "starting_structure": "a measured one from the Crystallography Open Database"}, "ground_state": {"method": "r²SCAN", "program": "dft", "energy_above_hull_meV_per_atom": 0, "magnetic_order": "none"}, "notes_on_the_results": {"notes": ["The k-mesh may be coarse for the vibrations. It wasn't refined further, since a small error in their forces would change the static permittivity by under 4%.", "Of the 35.5 that the ions add to the mean permittivity, 7.60 comes from the vibration at 62 cm⁻¹ (kinetic energy 83% Bi and 11% O), 5.96 from that at 56 cm⁻¹ (44% Bi, 43% W and 13% O) and 3.17 from that at 232 cm⁻¹ (89% O). The polar vibrations' mean frequency, weighted by what each adds and taken over inverse squares, is 80 cm⁻¹.", "The lowest optical vibration's kinetic energy is 88% Bi, and the highest one's 98% O.", "The remaining notes are on the crystal's structure and ground state.", "Without spin–orbit coupling, a wide gap in r²SCAN of an oxide of Bi is typically within about 10% of the measured edge of absorption."]}, "run_times": {"this_property": ["r²SCAN DFPT Γ-point phonons, permittivity and Born charges with their ground state (36 atoms, 32 k-points, further k-points of its own for the field's response): 10 s on one H100 GPU."]}}